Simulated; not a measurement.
{"formula": "Zn4TeSe3", "space_group": "P-43m", "property": "point defect", "of": {"defect": "Fe on Zn's site"}, "method": {"name": "r²SCAN+rVV10 supercell at one k-point, searched from several starting structures in PBEsol, corrected for its size, and set against HSE06's band edges, with the energies of the states that are stable or nearly so from a larger supercell of 96 atoms", "program": "VASP 6.6.1, with our DFT code for the band edges and the permittivity, and pydefect 0.10.1 for the correction", "known_error": "Twenty-nine levels of Ti to Cu, nearly all in tetrahedral semiconductors, were 0.2 eV from measured ones on average, but both in gaps of over 3.5 eV were 0.8 too high; formation energies were 0.5 eV off for Schottky and Frenkel pairs, nearly all in halides, and a like calculation of neutral oxygen vacancies was 0.8 eV off; those tests had no larger supercell."}, "notes": ["Charges from +2 to −4 were calculated, in a supercell of 48 atoms whose images lie 10.0 Å apart. There, at one mean-value k-point, away from Γ, VASP relaxed 38 defect structures with PBEsol, and then, with r²SCAN+rVV10, the best at each charge that the defect held. A relaxation stops, often at its first step in the second functional, once it is predicted to gain under 4 meV more in the first or 8 meV in the second, and that gain is counted. One that runs out of steps may have up to 50 meV left. The size correction (after Kumagai and Oba) uses a static permittivity of 9.7.", "Where Fe has a partly filled d or f shell, its levels are less sure, since r²SCAN misplaces such a shell.", "The remaining notes are on the crystal's structure and ground state.", "The gap in r²SCAN+rVV10 is typically 20 to 30% too narrow, by our tests.", "With spin–orbit coupling a gap in r²SCAN+rVV10 is usually too narrow, so it needn't be nearer the real one than the gap without."], "caution": "Some of these results are doubtful; see the notes after them.", "values": {"host_band_gap_eV": 2.13, "stable_charges": [1, 0, -1], "transition_levels": [{"charges": "+1/0", "above_valence_band_eV": 0.58, "below_conduction_band_eV": 1.55}, {"charges": "0/-1", "above_valence_band_eV": 2.06, "below_conduction_band_eV": 0.07}], "formation_energy_with_fermi_level_at_valence_band_top_eV": {"+1": -0.2, "0": 0.37, "-1": 2.43}, "formation_energy_with_fermi_level_in_mid_gap_eV": 0.37, "growth_for_these_energies": {"favours_the_defect": "most", "chemical_potentials_from_elements_at_0_K_eV": {"Fe": 0.0, "Zn": -0.86}, "in_equilibrium_with": ["the phases into which the crystal would decompose, in its place", "solid ZnSe from the Materials Project", "solid FeTe from the Materials Project"]}, "unpaired_electrons": {"+1": 5, "0": 4, "-1": 3}, "capture_of_a_carrier": {"charge_before": 1, "captures": "electron", "zero_phonon_line_eV": 1.55, "relaxation_energy_eV": 0.17, "mean_phonon_energy_meV": 23, "huang_rhys_factor": 7.3, "classical_barrier_to_nonradiative_capture_eV": 2.8, "emission_peak_if_radiative_eV": 1.38, "emission_width_at_300_K_eV": 0.23}}, "structure": {"cell": {"a": 5.754}, "sites": [["Zn", "4e", 0.2591, 0.2591, 0.2591], ["Te", "1a", 0, 0, 0], ["Se", "3c", 0, 0.5, 0.5]], "relaxed_in": "r²SCAN+rVV10", "starting_structure": "an ordered model of a disordered alloy, made by putting other elements into a structure from the Materials Project or the Crystallography Open Database and relaxing it with the learned potential PET-OMat"}, "ground_state": {"method": "r²SCAN+rVV10", "program": "our DFT code", "energy_above_hull_meV_per_atom": 20, "magnetic_order": "none"}, "notes_on_the_results": {"notes": ["Aligned by the mean electrostatic potential, HSE06's valence-band top lies 0.30 eV below r²SCAN+rVV10's, and its conduction-band bottom 0.26 eV above r²SCAN+rVV10's, whose gap is 1.57 eV with the supercell's settings. These values leave out spin–orbit coupling, which narrows the ground state's gap by 0.17 eV. Unless it is said below, a deep level stays put while those edges move, so its depth changes by that edge's shift.", "With r²SCAN+rVV10, VASP also relaxed the states that are stable or nearly so in a larger supercell, of 96 atoms whose images lie 14.1 Å apart, and corrected them likewise. That changed their energies by −0.07 eV at +1, −0.02 eV at 0 and −0.02 eV at −1. The results include those changes, while the structures, the relaxation that follows a capture and any other state's energy are the first cell's. Counting from the valence-band top, the first cell alone gave (+1/0) at 0.53 eV; (0/−1) at 2.06 eV.", "At a charge of 0, with four unpaired electrons and 93% of the atoms' spin on one Fe, it has 3 Se at 2.46 Å and 1 Te at 2.63 Å, where Zn had 3 Se at 2.46 Å and 1 Te at 2.58 Å. At a charge of −1, with three unpaired electrons and 98% of the atoms' spin on one Fe, it has 3 Se at 2.44 Å and 1 Te at 2.57 Å, where Zn had 3 Se at 2.46 Å and 1 Te at 2.58 Å. At a charge of +1, with five unpaired electrons and 83% of the atoms' spin on one Fe, it has 3 Se at 2.43 Å and 1 Te at 2.60 Å, where Zn had 3 Se at 2.46 Å and 1 Te at 2.58 Å.", "These energies put the crystal 20 meV per atom above its competing phases of other formulas, which is within the functional's error, so it is taken as level with them, which narrows the chemical potentials' range or fixes them.", "At a charge of +1 the defect can capture an electron from the conduction-band bottom, which frees 1.55 eV. The atoms then move, by 1.4 amu^½ Å in mass-weighted distance, and give 0.17 eV to phonons, so the emission peaks at 1.38 eV. Of that relaxation, 0.08 eV is the correction for the cell's size, mostly for the ions' polarisation beyond it. The motion and its forces are only those within the cell. By the forces that set off that motion, the phonons' mean energy is 23 meV, and so the Huang–Rhys factor is 7.3. That makes the band 0.15 eV wide at half its height in the cold, and 0.23 eV at 300 K. The two states' parabolas cross 2.8 eV up, which is the classical barrier to capture without light. Any error in HSE06's gap passes into these energies. Stiff modes rule the phonons' mean energy, so the Huang–Rhys factor is a lower bound. This isn't the light of a transition within Fe's own d or f shells, which wasn't calculated. In our tests in GaN, this method's emission peaks were 0.15 to 0.9 eV too low.", "With the Fermi level at the valence-band top, the formation energy is 6.29 eV at a charge of −2, 9.28 eV at −3 and 13.50 eV at −4. By these runs those charges are never stable, and in a larger cell the defect may not keep them.", "With the Fermi level less than 0.20 eV above the valence-band top its energy is below zero, so it would form until it had pushed the Fermi level back.", "The level (0/−1) lies inside r²SCAN's own conduction band, and would leave the gap if it moved with that edge to HSE06's. The level (0/−1) lies so near the conduction-band bottom that the charge −1 may not be stable. An electron that might trap itself beside it wasn't sought. Only the nearest neighbours are listed, so longer bonds may be left out."]}, "run_times": {"this_property": ["Our DFT code, r²SCAN single point, 2 runs (8 atoms): 8 s (54 k-points) and 8 s (256 k-points) on 4 vCPUs (AMD EPYC).", "Our DFT code, r²SCAN single point with band energies, 3 runs (8 atoms): from 7 s (54 k-points, bands at 3 k-points) to 10 s (54 k-points, bands at 36 k-points) on 4 vCPUs (AMD EPYC), summing to 25 s.", "Our DFT code, HSE06 single point (8 atoms, 54 k-points): 17 s on 16 vCPUs (AMD EPYC).", "Our DFT code, r²SCAN DFPT Γ-point phonons, permittivity and Born charges with their ground state (8 atoms, 5×5×5 k-mesh, 7×7×7 k-mesh for the density and further k-points of its own for the field's response): 40 s on 16 vCPUs (AMD EPYC).", "pydefect, finite-size charge corrections, 44 runs: 2 to 3 s each on 4 vCPUs, summing to 99 s.", "Its runs, timed or not, include those on the perfect crystal, and any on an element, but not those behind its hull of competing phases."]}}